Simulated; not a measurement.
{"formula": "Ag3FePd3O8", "space_group": "C2/m", "property": "relaxed structure and formation energy", "method": {"name": "r²SCAN+U (U = 2.5 eV on Fe)", "program": "dft", "known_error": "On oxides and halides with a U in our tests, it missed measured formation enthalpies by 0.03 eV per atom and volumes by 1% on average. Its competing phases and elements may have used any of our builds. Put on one zero, their energies agreed within 0.13 meV per atom in nine of ten, but about one magnetic run in fifty ended in another state."}, "notes": ["DFT took every step of the relaxation. No distortion of lower symmetry was looked for, except any that an order of spins or orbitals brings, so the crystal may be unstable against one.", "The hull is built from a list of measured and predicted phases of these elements, in the same method. Most of those were relaxed by a learned potential and then loosely by DFT, which in a few left the potential's cell as it was.", "The energies of the metals with a U, and of O₂, F₂ and Cl₂, each have a shift that is fitted to measured formation enthalpies.", "The states at the Fermi level are averaged over about 0.1 eV.", "A label such as Ag1 counts that element's sites, in the structure's order.", "The formation energy is relative to fcc Ag, Fe's fitted energy, fcc Pd (ferromagnetic in r²SCAN, unlike the real metal; the moments lower that metal by about 10 meV per Pd atom) and O₂'s fitted energy.", "Our list of phases has no other structure of this formula, so none was compared.", "r²SCAN+U can choose the wrong magnetic order, or give one to a crystal that really has none."], "caution": "Some of these results are doubtful; see the notes after them.", "structure": {"cell": {"a": 10.705, "b": 6.158, "c": 7.156, "beta": 118.77}, "sites": [["Ag", "2a", 0, 0, 0], ["Ag", "4e", 0.25, 0.25, 0], ["Fe", "2d", 0, 0.5, 0.5], ["Pd", "2c", 0, 0, 0.5], ["Pd", "4f", 0.25, 0.25, 0.5], ["O", "4i", 0.1202, 0, 0.3227], ["O", "4i", 0.3828, 0, 0.653], ["O", "8j", 0.1366, 0.2487, 0.6636]], "relaxed_in": "r²SCAN+U (U = 2.5 eV on Fe)", "before_relaxation": {"source": "a calculated one from the Alexandria database", "space_group": "C2/m", "cell": {"a": 10.718, "b": 6.214, "c": 7.553, "beta": 123.18}, "sites": [["Ag", "2a", 0, 0, 0], ["Ag", "4e", 0.25, 0.25, 0], ["Fe", "2d", 0, 0.5, 0.5], ["Pd", "2c", 0, 0, 0.5], ["Pd", "4f", 0.25, 0.25, 0.5], ["O", "4i", 0.1011, 0, 0.3292], ["O", "4i", 0.3969, 0, 0.648], ["O", "8j", 0.1412, 0.2574, 0.6642]]}}, "values": {"formation_energy_eV_per_atom": -0.619, "energy_above_hull_meV_per_atom": 90, "band_gap_eV": 0.0, "states_at_fermi_level_per_eV_per_atom": 0.24, "unenhanced_sommerfeld_coefficient_mJ_per_K2_per_mol_of_atoms": 0.56, "density_g_per_cm3": 6.64, "volume_Å3_per_atom": 13.78, "magnetic_order": "antiferromagnetic", "kind_of_order_is_decided_in_this_method": false, "net_moment_μB_per_formula_unit": 0.0, "dimensions_of_bonding": 3, "is_polar": false, "nearest_neighbours_Å": {"Fe–O": 2.02, "Pd–O": 2.02, "Ag–O": 2.03}, "neighbours": {"Ag1 and Ag2": "2 O at 2.03 to 2.11 Å (180° apart) and 4 Ag at 3.08 to 3.09 Å", "Fe": "6 O (2 at 2.02 and 4 at 2.06 Å) [FeO₆ octahedron, angles 82 to 98°]", "Pd1": "6 O (4 at 2.05 and 2 at 2.20 Å) [PdO₆ octahedron, angles 83 to 97°]", "Pd2": "6 O (2 at 2.02 and 4 at 2.05 Å) [PdO₆ octahedron, angles 82 to 98°]", "O1": "1 Ag at 2.03 Å and 3 Pd (2 at 2.05 and 1 at 2.20 Å)", "O2": "2 Pd at 2.02 Å and 1 Fe at 2.02 Å", "O3": "2 Pd at 2.05 Å, 1 Fe at 2.06 Å and 1 Ag at 2.11 Å"}, "shortest_distances_of_other_pairs_Å": {"Fe–Pd": 3.08, "Pd–Pd": 3.08, "Ag–Pd": 3.58, "Ag–Fe": 3.62}, "lowest_mixture_of_other_formulas": [{"formula": "AgPdO2", "space_group": "P2/m", "share_of_atoms": 0.4, "formation_energy_eV_per_atom": -0.511, "structure_is_from": "the Materials Project"}, {"formula": "AgPd3O6", "space_group": "Cmmm", "share_of_atoms": 0.333, "formation_energy_eV_per_atom": -0.578, "structure_is_from": "OQMD"}, {"formula": "AgFeO2", "space_group": "R-3m", "share_of_atoms": 0.267, "formation_energy_eV_per_atom": -1.168, "structure_is_from": "the Materials Project"}], "energy_above_that_mixture_meV_per_atom": 90, "lower_form_from_a_second_start": {"space_group": "C2/m", "cell": {"a": 10.915, "b": 6.133, "c": 7.145, "beta": 119.29}, "sites": [["Ag", "2a", 0, 0, 0], ["Ag", "4e", 0.25, 0.25, 0], ["Fe", "2d", 0, 0.5, 0.5], ["Pd", "2c", 0, 0, 0.5], ["Pd", "4f", 0.25, 0.25, 0.5], ["O", "4i", 0.1007, 0, 0.3304], ["O", "4i", 0.3801, 0, 0.6461], ["O", "8j", 0.1297, 0.2469, 0.6672]]}}, "notes_on_the_results": {"notes": ["A second start reached a lower form with another magnetic state, so the kind of order isn't decided.", "Through its 6 O, Fe shares edges with 6 Pd. Through its 6 O, each Pd shares edges with 2 Fe and 4 Pd. That count leaves out Ag.", "Started from a learned potential's guess instead, DFT relaxes the crystal into another form, with space group C2/m and 13.91 Å³ per atom, which is 3 meV per atom lower. That form is ferrimagnetic, with moments of up to 3.99 μB within atomic spheres.", "Neighbours in that form: Ag1 and Ag2 have 2 O at 2.06 to 2.08 Å (180° apart) and 4 Ag at 3.07 to 3.13 Å. Fe has 6 O (2 at 2.03 and 4 at 2.05 Å) [FeO₆ octahedron, angles 81 to 99°]. Pd1 has 6 O (2 at 1.99 and 4 at 2.02 Å) [PdO₆ octahedron, angles 83 to 97°]. Pd2 has 6 O (2 at 2.00, 2 at 2.13 and 2 at 2.16 Å) [PdO₆ octahedron, angles 79 to 101°]. O1 has 3 Pd (1 at 1.99 and 2 at 2.13 Å) and 1 Ag at 2.06 Å. O2 has 2 Pd at 2.00 Å and 1 Fe at 2.03 Å. O3 has 2 Pd at 2.02 and 2.16 Å, 1 Fe at 2.05 Å and 1 Ag at 2.08 Å. The shortest Fe–Pd distance is 3.07 Å, Pd–Pd 3.07 Å, Ag–Pd 3.57 Å and Ag–Fe 3.61 Å.", "The other values and the later notes are of the crystal, and not of that form.", "Occupations of the d shells' natural orbitals, out of 1 for each spin, with U = 2.5 eV on Fe: Fe, majority 1.00 × 3, 0.99 × 2 and minority 0.28, 0.24, 0.13, 0.08 × 2.", "The electrons with a U may settle in several states, and this is the lowest that a search found in this cell.", "The crystal comes out as a metal with its U, which suits insulators: a U favours moments, and an order of charges or orbitals that would open a gap can be missed."]}, "run_times": {"relaxation_and_ground_state": ["The learned potential PET-OMat, first guess at the structure, which DFT may not use (15 atoms): 8 s on 4 vCPUs (AMD EPYC).", "r²SCAN+U single point, 21 runs: from 9 s (15 atoms, 3×3×3 k-mesh, spin-polarised, light settings) to 45 s (15 atoms, 48 k-points, spin-polarised) on 4 vCPUs (AMD EPYC), summing to 7.0 min.", "r²SCAN+U single point, 38 runs (spin-polarised): from 6 s (15 atoms, 135 k-points, light settings) to 1.9 min (30 atoms, 240 k-points) on 16 vCPUs, summing to 16 min.", "r²SCAN+U search for the lowest filling of the orbitals, 7 runs (spin-polarised, light settings): from 14 s to 3.7 min (both of those: 15 atoms, 16 k-points) on 4 vCPUs (AMD EPYC), summing to 9.5 min.", "r²SCAN+U relaxation, 12 runs (spin-polarised): from 32 s (15 atoms, 180 k-points, 9 steps) to 7.4 min (30 atoms, 240 k-points, 9 steps) on 16 vCPUs, summing to 20 min.", "r²SCAN+U single point with band energies (30 atoms, 240 k-points, bands at 169 k-points, spin-polarised): 2.0 min on 16 vCPUs (AMD EPYC).", "Together these used 11 vCPU-hours."]}}